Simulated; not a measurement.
{"material": "amorphous Hf₀.₇Nb₀.₃O₂.₁₅ on 4H-SiC", "family": "amorphous insulators on GaN and silicon carbide", "design": {"channel": "4H-SiC", "host": "Hf", "guest": "Nb", "share": 0.3, "nitrogen": 0}, "what": "one cell of amorphous Hf₀.₇Nb₀.₃O₂.₁₅", "formula": "Hf23Nb10O71", "method": "Quenched from the melt with the learned potential PET-MAD, which also gave the vibrations, and relaxed with its cell in r²SCAN (our DFT code). The gap with vibrations is from one snapshot, so its difference from the gap at rest is noisy. A gap is at Γ. It passes over one filled level for every 20 anions, and up to as many empty ones that are spread over fewer than ten atoms. The optical permittivity is from r²SCAN in VASP.", "check_against_measurements": {"summary": "Barriers for holes were compared with 18 photoemission values from three groups, mostly of simple oxides on GaN. A change of insulator within one group's values was 0.63 eV off, against 1.03 eV for predicting no change, but among the metal oxides alone it was hardly better than predicting no change. Barriers for electrons failed the same check (1.6 eV off, no better than no change), and oxynitrides, the interface's own dipole and the other properties are unchecked.", "properties": {"barrier for holes": {"bar": "missed, with an error in a change of 0.63 eV, where 0.5 was allowed and predicting no change gives 1.03", "least_change_taken_as_resolved": "0.65 eV"}}, "failed": {"barrier for electrons": "an error in a change of 1.63 eV, against a bar of 0.50 and 1.60 for predicting no change"}}, "known_limit": "Against 12 measured cases on GaN and SiC, ten of this method's conduction edges were within about 0.8 eV, as often high as low. MgO's was about 3 eV too low, and that of an oxide of Al and Ti 1.5 eV too high. So a change in the barrier for electrons between insulators was no better than predicting none.", "caveats": ["By our own rule, a cell is partly crystallised if its cations' strongest Bragg peak is over half a perfect crystal's. Glassy ones have 0.15 to 0.4 of it, and some lie between.", "The hybrid's gaps of these glasses can miss those of real films by about 2 eV either way. Silica's is 9.9 eV against a measured 8.9 (Afanas'ev and Stesmans, 2000), and MgO's barriers on GaN are 2.3 eV for holes and 0.1 for electrons, against a measured 1.2 and 2.8 (Supardan and colleagues, 2019)."], "quench_ps": 13.8, "partly_crystallised": false, "density_g_cm3": 6.909, "optical_permittivity_zz": 4.099, "gap_ev": {"r2scan": 3.785, "hse06": 4.845, "dielectric_dependent_pbe0": 5.557, "dielectric_dependent_pbe0_with_vibrations": 5.431}, "cations": {"Hf": {"anions_around": 6.304, "median_bond_angstrom": 2.097}, "Nb": {"anions_around": 5.9, "median_bond_angstrom": 2.008}}, "largest_force_left_ev_angstrom": 0.04, "structure_from_learned_potential": {"lattice_angstrom": [[11.473, 0.0, 0.0], [0.0, 11.473, 0.0], [0.0, 0.0, 11.473]], "sites_fractional": [["O", 0.7668, 0.6996, 0.4335], ["Hf", 0.7503, 0.3262, 0.3429], ["Hf", 0.4955, 0.2285, 0.5249], ["Hf", 0.3487, 0.4938, 0.3772], ["O", 0.4085, 0.8158, 0.0928], ["O", 0.5405, 0.2629, 0.6963], ["O", 0.4603, 0.0564, 0.5498], ["Hf", 0.3478, 0.7695, 0.4553], ["Hf", 0.6893, 0.1506, 0.7196], ["Nb", 0.0443, 0.3381, 0.446], ["O", 0.7026, 0.07, 0.087], ["O", 0.6527, 0.7753, 0.6404], ["Hf", 0.8509, 0.0973, 0.4928], ["Nb", 0.3267, 0.991, 0.6407], ["O", 0.1475, 0.7953, 0.1633], ["O", 0.8344, 0.9178, 0.3174], ["O", 0.8865, 0.461, 0.9784], ["O", 0.9468, 0.5656, 0.7464], ["Hf", 0.8734, 0.6422, 0.8967], ["O", 0.8558, 0.2867, 0.5041], ["Nb", 0.8572, 0.0674, 0.9905], ["Hf", 0.6244, 0.6144, 0.4949], ["O", 0.9864, 0.4872, 0.5346], ["O", 0.2848, 0.6125, 0.5245], ["O", 0.4265, 0.2364, 0.9639], ["O", 0.9591, 0.7245, 0.2977], ["O", 0.7686, 0.4207, 0.1847], ["O", 0.618, 0.404, 0.9849], ["O", 0.1308, 0.2321, 0.8382], ["Hf", 0.6923, 0.5409, 0.0775], ["O", 0.1684, 0.9672, 0.7256], ["O", 0.0125, 0.7439, 0.953], ["Nb", 0.6128, 0.6545, 0.7623], ["O", 0.7755, 0.0051, 0.8657], ["O", 0.184, 0.4853, 0.6879], ["O", 0.3884, 0.9729, 0.7831], ["O", 0.6418, 0.2113, 0.8889], ["Hf", 0.0938, 0.886, 0.8708], ["O", 0.1665, 0.0437, 0.2116], ["O", 0.1796, 0.4027, 0.3965], ["O", 0.0217, 0.1715, 0.4045], ["O", 0.4975, 0.6275, 0.6216], ["Nb", 0.4452, 0.2407, 0.2595], ["O", 0.9773, 0.9542, 0.4844], ["O", 0.526, 0.9917, 0.9734], ["O", 0.8467, 0.0892, 0.6672], ["Hf", 0.0107, 0.6995, 0.1354], ["O", 0.5161, 0.5303, 0.3964], ["O", 0.3567, 0.8729, 0.3075], ["Hf", 0.5002, 0.3412, 0.8493], ["O", 0.3957, 0.3936, 0.5396], ["O", 0.8656, 0.2282, 0.979], ["Nb", 0.7107, 0.9908, 0.2405], ["O", 0.5679, 0.6178, 0.1543], ["O", 0.5886, 0.2417, 0.1636], ["O", 0.7988, 0.1542, 0.3209], ["O", 0.2912, 0.1598, 0.6444], ["O", 0.1361, 0.7304, 0.7204], ["O", 0.3504, 0.6532, 0.3073], ["Hf", 0.3689, 0.5101, 0.6606], ["O", 0.5351, 0.7703, 0.4167], ["O", 0.782, 0.3293, 0.7372], ["O", 0.005, 0.0101, 0.9419], ["O", 0.3757, 0.1939, 0.3953], ["O", 0.5031, 0.5111, 0.7929], ["Hf", 0.7683, 0.352, 0.9066], ["Hf", 0.9529, 0.4038, 0.1424], ["Hf", 0.4202, 0.8722, 0.9241], ["Nb", 0.0727, 0.5984, 0.6478], ["O", 0.7112, 0.5627, 0.8876], ["O", 0.6694, 0.1595, 0.5418], ["Hf", 0.2654, 0.9132, 0.1631], ["O", 0.9338, 0.3827, 0.3191], ["O", 0.0051, 0.7255, 0.5355], ["Hf", 0.5842, 0.9241, 0.5287], ["O", 0.7641, 0.7556, 0.8237], ["Hf", 0.0191, 0.1153, 0.2369], ["O", 0.8325, 0.6586, 0.0732], ["O", 0.0356, 0.2556, 0.1465], ["O", 0.6099, 0.0071, 0.365], ["Hf", 0.78, 0.8986, 0.7171], ["O", 0.7124, 0.5572, 0.6517], ["O", 0.9564, 0.8742, 0.7392], ["Hf", 0.0736, 0.8771, 0.6042], ["O", 0.5744, 0.2887, 0.3756], ["O", 0.3388, 0.368, 0.7767], ["O", 0.2448, 0.8997, 0.9639], ["O", 0.508, 0.741, 0.8527], ["O", 0.7294, 0.4613, 0.4577], ["O", 0.2291, 0.8901, 0.5206], ["Nb", 0.5374, 0.1414, 0.0377], ["O", 0.9041, 0.0185, 0.1446], ["O", 0.0804, 0.2887, 0.6016], ["O", 0.374, 0.3831, 0.2391], ["Hf", 0.829, 0.4362, 0.6012], ["Nb", 0.8879, 0.7988, 0.4195], ["Hf", 0.4942, 0.7532, 0.2316], ["O", 0.4163, 0.1049, 0.1558], ["O", 0.7697, 0.9235, 0.5314], ["O", 0.6251, 0.9906, 0.6991], ["O", 0.0567, 0.5379, 0.1433], ["O", 0.4269, 0.8531, 0.5917], ["O", 0.6341, 0.858, 0.1914], ["Nb", 0.2014, 0.2813, 0.7168]]}, "structure_after_r2scan": {"lattice_angstrom": [[11.388, -0.288, 0.041], [-0.288, 11.278, -0.133], [0.041, -0.133, 11.557]], "sites_fractional": [["O", 0.7667, 0.7098, 0.4209], ["Hf", 0.7384, 0.3304, 0.3283], ["Hf", 0.4774, 0.2244, 0.5316], ["Hf", 0.3453, 0.4852, 0.3793], ["O", 0.4205, 0.8197, 0.0989], ["O", 0.5394, 0.266, 0.6948], ["O", 0.4583, 0.048, 0.545], ["Hf", 0.3473, 0.7659, 0.461], ["Hf", 0.6908, 0.1574, 0.7136], ["Nb", 0.0346, 0.3352, 0.4305], ["O", 0.7111, 0.0885, 0.0945], ["O", 0.657, 0.7736, 0.6395], ["Hf", 0.8448, 0.0978, 0.4867], ["Nb", 0.3329, 0.9851, 0.6501], ["O", 0.1632, 0.7738, 0.1604], ["O", 0.8621, 0.965, 0.3382], ["O", 0.8964, 0.4756, 0.9611], ["O", 0.9427, 0.568, 0.7279], ["Hf", 0.8806, 0.6512, 0.8863], ["O", 0.8492, 0.2899, 0.4982], ["Nb", 0.8683, 0.0865, 0.9994], ["Hf", 0.6272, 0.6159, 0.4952], ["O", 0.9925, 0.4864, 0.5205], ["O", 0.2685, 0.6083, 0.5321], ["O", 0.4272, 0.2335, 0.9716], ["O", 0.9589, 0.7609, 0.2858], ["O", 0.7695, 0.429, 0.1728], ["O", 0.6114, 0.4078, 0.9831], ["O", 0.1116, 0.2246, 0.8179], ["Hf", 0.6902, 0.5495, 0.0754], ["O", 0.1755, 0.9707, 0.7373], ["O", 0.0237, 0.748, 0.9563], ["Nb", 0.6126, 0.6554, 0.7621], ["O", 0.7942, 0.0185, 0.8742], ["O", 0.1754, 0.476, 0.6964], ["O", 0.3966, 0.9746, 0.7916], ["O", 0.6401, 0.2162, 0.8845], ["Hf", 0.0996, 0.9021, 0.8855], ["O", 0.1594, 0.0254, 0.219], ["O", 0.1733, 0.3981, 0.3778], ["O", 0.0073, 0.1641, 0.3967], ["O", 0.4942, 0.6248, 0.6217], ["Nb", 0.4417, 0.2339, 0.2676], ["O", 0.9838, 0.9597, 0.5072], ["O", 0.5394, 0.0009, 0.9787], ["O", 0.8465, 0.0932, 0.6648], ["Hf", 0.0106, 0.6928, 0.1323], ["O", 0.5147, 0.5214, 0.4037], ["O", 0.3593, 0.8686, 0.3149], ["Hf", 0.4921, 0.3391, 0.8498], ["O", 0.3786, 0.3892, 0.5445], ["O", 0.8567, 0.257, 0.9859], ["Nb", 0.7232, 0.994, 0.2367], ["O", 0.5653, 0.6149, 0.1608], ["O", 0.5932, 0.2561, 0.1764], ["O", 0.7828, 0.1616, 0.3146], ["O", 0.3028, 0.1585, 0.6419], ["O", 0.1403, 0.7275, 0.7162], ["O", 0.3528, 0.6461, 0.3157], ["Hf", 0.3629, 0.5082, 0.6675], ["O", 0.5354, 0.7693, 0.4219], ["O", 0.7853, 0.3341, 0.7284], ["O", 0.0189, 0.0291, 0.9578], ["O", 0.361, 0.1868, 0.3975], ["O", 0.4992, 0.5113, 0.795], ["Hf", 0.7647, 0.3703, 0.8943], ["Hf", 0.94, 0.3814, 0.1225], ["Hf", 0.4284, 0.8763, 0.9316], ["Nb", 0.0837, 0.5936, 0.6366], ["O", 0.7148, 0.561, 0.8804], ["O", 0.6633, 0.1417, 0.542], ["Hf", 0.2725, 0.908, 0.169], ["O", 0.9281, 0.3694, 0.3018], ["O", 0.0014, 0.7285, 0.53], ["Hf", 0.5894, 0.9265, 0.5319], ["O", 0.7613, 0.7598, 0.8245], ["Hf", 0.0047, 0.078, 0.242], ["O", 0.8325, 0.6686, 0.0627], ["O", 0.9973, 0.2124, 0.14], ["O", 0.6215, 0.9924, 0.3642], ["Hf", 0.7846, 0.9056, 0.72], ["O", 0.7054, 0.5534, 0.6472], ["O", 0.9606, 0.8731, 0.7551], ["Hf", 0.0746, 0.8763, 0.6171], ["O", 0.5663, 0.2823, 0.3888], ["O", 0.3319, 0.3625, 0.7794], ["O", 0.2539, 0.9067, 0.9751], ["O", 0.5096, 0.7441, 0.8537], ["O", 0.7371, 0.4702, 0.4467], ["O", 0.2315, 0.886, 0.5309], ["Nb", 0.5491, 0.1554, 0.0407], ["O", 0.8863, 0.9844, 0.1335], ["O", 0.0849, 0.2818, 0.581], ["O", 0.3732, 0.3745, 0.2413], ["Hf", 0.83, 0.4434, 0.5928], ["Nb", 0.8946, 0.8117, 0.4228], ["Hf", 0.4989, 0.7552, 0.2375], ["O", 0.424, 0.0993, 0.159], ["O", 0.773, 0.9205, 0.5336], ["O", 0.6295, 0.9879, 0.7097], ["O", 0.0413, 0.5265, 0.1428], ["O", 0.4293, 0.8477, 0.6007], ["O", 0.6529, 0.8495, 0.1911], ["Nb", 0.1939, 0.2754, 0.7038]]}, "run_times": ["r²SCAN and HSE06 on the channel's crystal in our DFT code (8 atoms): 8 s on 16 vCPUs (Intel Xeon).", "melt, quench and vibrations of the glass with PET-MAD, 6 runs (104 atoms): 2,087 to 2,902 s each on 4 vCPUs (AMD EPYC).", "r²SCAN relaxation of the glass in our DFT code, 6 runs (104 atoms): 132 to 905 s each on 16 vCPUs (AMD EPYC, Intel Xeon).", "levels of the glass in our DFT code, once with HSE06 and twice with dielectric-dependent PBE0, 6 runs (104 atoms): 396 to 592 s each on 16 vCPUs (AMD EPYC, Intel Xeon).", "melt and quench of the insulator on the channel with PET-MAD, 10 runs (265 atoms): 1,234 to 2,702 s each on 16 vCPUs (AMD EPYC, Intel Xeon).", "r²SCAN relaxation of the stack in our DFT code, 10 runs (361 atoms): 233 to 558 s each on 16 vCPUs (AMD EPYC, Intel Xeon)."]}